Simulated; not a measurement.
{"formula": "GaP", "space_group": "F-43m", "property": "relaxed structure and ground state", "method": {"name": "r²SCAN", "program": "dft", "in_general": "The crystal is relaxed with density functional theory in a plane-wave PAW code, using r²SCAN, a meta-GGA functional, with spin. DFT starts from a learned potential's guess (PET-MAD or PET-OMat) where that lies near the starting structure, and from the starting structure too where the guess goes far. A few collinear magnetic orders are tried wherever a moment survives, and the relaxation keeps the starting symmetry unless such an order lowers it. All this is at 0 K, for perfectly ordered crystals, without zero-point energy, spin–orbit coupling, a Hubbard U or long-range dispersion forces."}, "structure": {"cell": {"a": 5.451}, "sites": [["Ga", "4a", 0, 0, 0], ["P", "4c", 0.25, 0.25, 0.25]], "relaxed_in": "r²SCAN", "starting_structure": "a measured one from the Crystallography Open Database", "before_relaxation": {"space_group": "F-43m", "cell": {"a": 5.45}, "sites": [["Ga", "4a", 0, 0, 0], ["P", "4c", 0.25, 0.25, 0.25]]}}, "values": {"volume_Å3_per_atom": 20.25, "density_g_per_cm3": 4.13, "formation_energy_eV_per_atom": -0.526, "cohesive_energy_eV_per_atom": 3.64, "band_gap_eV": 1.84, "least_direct_gap_eV": 2.36, "magnetic_order": "none"}, "measured": ["Measured at an unlisted temperature: a = 5.450 Å (Wyckoff, Crystal Structures, volume 1, 1963; COD 9008846). The relaxed volume is 0.1% larger."], "notes_on_the_results": {"notes": ["Relaxed GaP: space group F-43m, 2 atoms in the primitive cell, 20.25 Å³ per atom, 4.13 g/cm³", "Neighbours: Ga has 4 P at 2.36 Å [GaP₄ tetrahedron]. P has 4 Ga at 2.36 Å. The shortest Ga–Ga distance is 3.85 Å.", "Formation energy: −0.526 eV per atom, from α-Ga (space group Cmce) and black P (space group Cmce; measured enthalpies usually start from red P or else from white P, which lies higher).", "Magnetism: no moments survive from a start with parallel spins.", "Band gap (r²SCAN): 1.84 eV, indirect, from Γ to a point near k = (0.85, 0, 0). The least direct gap is 2.36 eV, at Γ. Here k is in the reciprocal axes of the conventional cell."]}, "run_times": {"this_calculation": ["r²SCAN single point, 2 runs (2 atoms): 2 s (6×6×6 k-mesh, spin-polarised) and 2 s (1,024 k-points) on 4 vCPUs (Intel Xeon).", "r²SCAN relaxation (2 atoms, 6×6×6 k-mesh, 3 steps): 3 s on 4 vCPUs (Intel Xeon).", "r²SCAN single point with band energies, 3 runs (2 atoms, 6×6×6 k-mesh): from 1 s (bands at 13 k-points) to 3 s (bands at 69 k-points) on 4 vCPUs (Intel Xeon), summing to 5 s.", "Together these used 48 vCPU-seconds."]}}